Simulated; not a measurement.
{"property": "adsorption energy", "adsorbate": "RuCp2", "adsorbate_name": "bis(cyclopentadienyl)ruthenium", "adsorbate_formula": "C10H10Ru", "surface": "Cu(100), with half a layer of Cl in fourfold hollows (c(2×2))", "definition": "The energy of the slab with one adsorbate, less those of the relaxed clean slab and the free adsorbate, so that a negative one means binding. It has no zero-point, thermal or spin–orbit term.", "method": "Plane-wave PAW DFT, with a dipole correction and Gaussian smearing of 0.2 eV, extrapolated to none. r²SCAN+rVV10 relaxed the slabs at a cutoff of 570 eV with a shifted 2×2 mesh, and their energies are single points with a shifted 4×4 mesh. rev-vdW-DF2 and vdW-DF2 each relaxed the lowest structure and its references again, with no search of its own (so a looser form may be lower in it) and with the slab scaled to its own lattice, at 510 eV (570 for vdW-DF2). The free adsorbate is in a box, at Γ with 0.01 eV of smearing, relaxed from a conformer that the learned potential OrbMol chose. The DFT code's cutoffs are the middle of a smooth edge, and its single points have its search for lower electronic states. The slab's runs have no spin, and that with the adsorbate was tested for a magnetic state.", "slab": "The slab was cut from the bulk crystal, with 4 atomic layers. The lowest 2 are held at the bulk's places. Its cell has 64 Cu and 8 Cl, and one adsorbate on one side, which is 0.99 per nm².", "search": "The learned potential PET-MAD with D3 and another learned potential proposed poses from 240 starts and 48 further moves. DFT took a few steps in 14 trials, and went on to relax 3. The search was for the whole molecule, and didn't look for its reactions, whose products may lie much lower. A further search with PET-MAD, from 80 more starts, let the molecule's ligands slip on its metal, and DFT's trials include its best whole poses. Starts were put in contact, so a barrier may lie between the gas and a structure here.", "known_errors": "This sort of face wasn't checked against measurements. On others r²SCAN+rVV10 mostly bound small adsorbates too strongly, with mean errors of 23% for atoms, radicals and CO on bare metals, 31% for other molecules there and 41% on bare conducting compounds. Against the RPA on its own structures, on Cu, Ru, Mo and TiN, r²SCAN+rVV10 bound molecules more strongly by 0.42 eV on average (44%, in 38 cases), and atoms and radicals by 0.45 eV (12%, in 17). rev-vdW-DF2 did so by 21% and 13%. In 70 random cases, two searches that were at least as thorough as this one differed by over 0.05 eV in five (by up to 1.2 eV, or about 50%), and in a sixth only one of them found a minimum with the molecule whole. So a lower structure is missed in a few per cent or more. In 25 cases, 1.3 to 2 times the area moved the energy by 0.02 eV on average (1%), and 0.19 at most. On ten metallic faces two more held layers moved CO's and O's energies by 0.06 eV on average (2%), and by 0.13 at most.", "doubts": ["Some of these results are doubtful; see the notes after them."], "adsorption_energy_eV": {"r²SCAN+rVV10": -0.59, "rev-vdW-DF2": -0.53, "vdW-DF2": -0.85}, "agreement": "The 3 functionals agree on the sign. They span 0.32 eV, or 54% of r²SCAN+rVV10's value.", "log10_of_the_desorption_rate_per_s": {"about": "Only an estimate, which takes the binding energy for the barrier. Its prefactor of 1e16 per second is assumed, and could be off by two or three powers of ten. Each 0.1 eV of error in the energy is about another, and r²SCAN+rVV10 mostly binds too strongly, so the true rate is probably higher, and may lie outside the range. A reaction may come first.", "150 °C": {"r²SCAN+rVV10": 9, "range_over_the_functionals": [6, 10]}, "300 °C": {"r²SCAN+rVV10": 11, "range_over_the_functionals": [9, 11]}}, "in_r²SCAN+rVV10": {"geometry": {"about": "A bond here is a distance within 0.4 Å of the sum of two covalent radii, or 0.3 Å with H.", "binding": "No atom of it is within bonding distance of the surface, and it has no ordinary hydrogen bond.", "pair_that_comes_nearest_to_a_bond_ang": {"adsorbate H to surface Cl": 2.88}, "height_of_its_lowest_C_over_the_outermost_Cl_ang": 2.51, "largest_move_in_the_slab_but_for_H_ang": {"Cl": 0.02}, "shortest_distance_to_its_periodic_images_ang": 4.45}, "parts_of_the_energy_eV": {"straining_the_slab": 0.0, "straining_the_adsorbate": 0.0, "between_its_periodic_images_without_the_slab": -0.02, "joining_the_two_in_those_shapes": -0.57}, "rVV10's_term_within_the_whole_eV": -0.46, "bader_charges_e": {"net_on_the_adsorbate's_atoms": 0.13}, "dipole_of_the_free_adsorbate_debye": 0.0, "work_function_clean_and_covered_eV": [5.36, 4.66], "structure": {"about": "In Å, from the slab's nearest atom, with z along the outward normal.", "cell_ang": [[10.07, 0.0, 0.0], [0.0, 10.07, 0.0], [0.0, 0.0, 28.0]], "adsorbate": ["Ru 3.82 -1.22 3.72", "C 2.51 0.04 2.52", "C 3.35 0.87 3.33", "C 3.06 0.58 4.70", "C 2.05 -0.43 4.73", "C 1.71 -0.76 3.38", "H 2.50 0.03 1.44", "H 4.06 1.59 2.97", "H 3.52 1.04 5.55", "H 1.61 -0.87 5.61", "H 0.98 -1.49 3.06", "C 5.91 -1.69 3.34", "C 5.09 -2.52 2.52", "C 4.28 -3.33 3.38", "C 4.60 -2.99 4.73", "C 5.61 -1.98 4.70", "H 6.64 -0.97 2.98", "H 5.08 -2.54 1.44", "H 3.55 -4.06 3.05", "H 4.16 -3.42 5.61", "H 6.07 -1.52 5.56"], "nearest_atoms_of_the_slab": ["Cl 0.00 0.00 0.00", "Cl 2.53 2.53 0.00", "Cl 7.59 -2.52 0.00", "Cl 5.05 -5.05 0.00", "Cl 5.07 0.01 0.00", "Cl 2.52 -2.53 0.01", "Cu 1.28 1.26 -1.66", "Cu 6.31 -3.78 -1.66", "Cu 1.28 -1.26 -1.66", "Cu 6.31 -1.26 -1.66", "Cu 3.79 1.26 -1.66", "Cu 3.79 -3.78 -1.66", "Cu 3.79 -1.26 -1.65"]}}, "as_the_other_functionals_relaxed_it": {"rev-vdW-DF2": {"lattice_longer_by_percent": 1.3, "distance_from_its_H_to_Cl_ang": 2.95}, "vdW-DF2": {"lattice_longer_by_percent": 5.4, "binding": "No atom of it is within bonding distance of the surface, and it has no ordinary hydrogen bond. Within the slab 16 Cu–Cl bonds opened.", "distance_from_its_H_to_Cl_ang": 3.01}}, "orbital_levels_from_the_vacuum_eV": {"about": "An empty level within 1.2 eV of the vacuum is left out.", "r²SCAN+rVV10": {"free_adsorbate": {"highest_filled": -4.82}}}, "notes_on_the_results": {"doubts": ["In vdW-DF2 the adsorbate moved the slab otherwise than in r²SCAN+rVV10, by up to 1.4 Å."]}, "runs_below": "They are those on the slab with its adsorbate, and any that ran out of memory. The references' had like inputs, and are left out with their warnings. The first steps were stopped after six on purpose, which the DFT code can call a failure.", "run_times": ["relaxations with a learned potential, and not DFT (93 atoms): 35 s on one shared H100.", "search for poses with the learned potential PET-MAD-S 1.6.0 and D3, 2 runs (93 atoms): 1,065 to 1,849 s each on 16 vCPUs (AMD EPYC, Intel Xeon).", "r²SCAN+rVV10 first steps from several poses in the DFT code, 4 runs (93 atoms): 638 to 2,529 s each on 8 vCPUs (AMD EPYC, Intel Xeon).", "r²SCAN+rVV10 relaxation, 4 runs (93 atoms): 206 to 291 s each on 8 vCPUs (Intel Xeon).", "r²SCAN+rVV10 single point (93 atoms): 1,945 s on 32 vCPUs (Intel Xeon).", "r²SCAN+rVV10 single point, 2 runs (93 atoms): 437 to 641 s each on 16 vCPUs (Intel Xeon).", "rev-vdW-DF2 relaxation (93 atoms): 778 s on 8 vCPUs (Intel Xeon).", "rev-vdW-DF2 single point (93 atoms): 151 s on 16 vCPUs (Intel Xeon).", "vdW-DF2 relaxation (93 atoms): 1,572 s on 8 vCPUs (Intel Xeon).", "vdW-DF2 single point (93 atoms): 278 s on 16 vCPUs (Intel Xeon)."]}